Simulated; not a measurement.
{"formula": "Be3Al2Si6O18", "space_group": "P6/mcc", "property": "lattice thermal conductivity", "of": {"temperature_K": 600}, "method": {"name": "the phonons' Boltzmann equation with three-phonon, four-phonon and isotope scattering, and wave-like tunnelling between branches, on forces from r²SCAN", "program": "The DFT code, phono3py 4.13 and FourPhonon 1.3, with our own scripts for the force constants", "known_error": "In our test of r²SCAN near 300 K on 44 crystals that are bonded in three dimensions, it lay typically 13% above single crystals' measured values and 50% above polycrystals', and one in ten was off by a factor of 2."}, "notes": ["The conductivity is a mean over directions, for the perfect lattice as it is at 0 K, whether or not that survives to this temperature.", "The force constants were fitted to the forces in 26 randomly displaced supercells, with Born charges found by perturbation theory with r²SCAN.", "The strongest bonds set the cubic forces' share, which says little of a loosely held atom.", "The carriers' medians are weighted by the heat that each mode carries, and that of the free path needn't be the product of the other two. These medians follow whichever modes still carry the heat, so more scattering can raise them.", "Branches are counted from the lowest at each wavevector.", "The phonons' mesh has 125 wavevectors, and a listed mode's share of the heat is that of all its equivalent wavevectors together. The modes nearest Γ also stand for the longer waves that the mesh misses, so their shares, and those of the lowest frequencies, depend on the mesh.", "Tunnelling between branches is in the conductivity, and is left out of the shares of the heat and of the medians.", "An element's sites are numbered in the order in which the structure lists them.", "Wavevectors q are in the reciprocal axes of the conventional cell.", "The remaining notes are on the crystal's structure and ground state.", "The gap in r²SCAN is typically 20 to 30% too narrow, by our tests."], "values": {"conductivity_W_per_m_K": 7.7, "conductivity_by_axis_W_per_m_K": {"a": 7.0, "b": 7.0, "c": 9.2}, "isotopically_pure_conductivity_W_per_m_K": 7.8, "conductivity_in_100_nm_grains_W_per_m_K": 5.1, "conductivity_by_axis_within_one_100_nm_grain_W_per_m_K": {"a": 4.6, "b": 4.6, "c": 6.2}, "frequency_below_which_heat_is_carried_in_100_nm_grains_cm-1": {"50%": 107, "90%": 331}, "percent_of_heat_by_the_lowest_three_branches_in_100_nm_grains": 62, "lattice_thermal_diffusivity_mm2_per_s": 2.6, "isochoric_heat_capacity_MJ_per_m3_K": 2.98, "heat_carriers": {"median_free_path_nm": 57, "median_speed_km_per_s": 5.0, "median_lifetime_ps": 8.7, "percent_of_heat_capacity_that_carries_half_the_heat": 0.33}, "frequency_below_which_heat_is_carried_cm-1": {"50%": 88, "90%": 258}, "percent_of_heat_by_frequency_cm-1": {"0 to 50": 18, "50 to 100": 46, "100 to 150": 16, "150 to 200": 5, "200 to 250": 4, "250 to 300": 4, "300 to 350": 2, "350 to 400": 1, "over 400": 4}, "percent_of_heat_by_branch": {"1": 27, "2": 28, "3": 21, "4": 1, "5": 1, "6": 0, "7 to 174": 21}, "modes_that_carry_the_most_heat": [{"branch": 2, "at": "q = (1/5, 0, 1/5)", "equivalent_wavevectors": 12, "frequency_cm-1": 62, "speed_km_per_s": 5.4, "lifetime_ps": 24, "percent_of_heat": 10.4}, {"branch": 3, "at": "q = (1/5, 0, 0)", "equivalent_wavevectors": 6, "frequency_cm-1": 90, "speed_km_per_s": 10, "lifetime_ps": 9.1, "percent_of_heat": 8.4}, {"branch": 3, "at": "q = (1/5, 0, 1/5)", "equivalent_wavevectors": 12, "frequency_cm-1": 111, "speed_km_per_s": 9.3, "lifetime_ps": 6.3, "percent_of_heat": 7.9}, {"branch": 1, "at": "q = (1/5, 0, 0)", "equivalent_wavevectors": 6, "frequency_cm-1": 41, "speed_km_per_s": 4.8, "lifetime_ps": 35, "percent_of_heat": 6.9}, {"branch": 1, "at": "q = (1/5, 0, 1/5)", "equivalent_wavevectors": 12, "frequency_cm-1": 60, "speed_km_per_s": 5.3, "lifetime_ps": 16, "percent_of_heat": 6.3}, {"branch": 2, "at": "q = (1/5, 0, 0)", "equivalent_wavevectors": 6, "frequency_cm-1": 48, "speed_km_per_s": 5.5, "lifetime_ps": 21, "percent_of_heat": 5.4}, {"branch": 3, "at": "q = (0, 0, 1/5)", "equivalent_wavevectors": 2, "frequency_cm-1": 75, "speed_km_per_s": 10, "lifetime_ps": 14, "percent_of_heat": 3.9}, {"branch": 1, "at": "q = (1/5, 1/5, 1/5)", "equivalent_wavevectors": 12, "frequency_cm-1": 85, "speed_km_per_s": 5.0, "lifetime_ps": 10, "percent_of_heat": 3.1}], "heat_capacity_weighted_anharmonic_linewidth_percent_of_frequency": 2.5, "cubic_forces_at_classical_thermal_displacements_percent_of_harmonic": 17, "four_phonon_percent_of_heat_carrying_phonons_scattering": 10, "tunnelling_percent_of_conductivity": 18}, "structure": {"cell": {"a": 9.215, "c": 9.212}, "sites": [["Be", "6f", 0.5, 0, 0.25], ["Al", "4c", "1/3", "2/3", 0.25], ["Si", "12l", 0.1157, 0.3881, 0], ["O", "12l", 0.0738, 0.7633, 0], ["O", "24m", 0.1453, 0.4991, 0.1454]], "relaxed_in": "r²SCAN", "starting_structure": "a measured one from the Crystallography Open Database"}, "ground_state": {"method": "r²SCAN", "program": "dft", "energy_above_hull_meV_per_atom": 0, "magnetic_order": "none"}, "notes_on_the_results": {"notes": ["The conductivity would be 11% higher without four-phonon scattering, and unchanged in the relaxation-time approximation.", "Our own correction for the longest sound waves, which phono3py's mesh samples poorly, gives 18% of the conductivity.", "The grains' walls are taken to scatter every phonon. The conductivity in grains includes 1.4 W/(m K) of tunnelling, which was calculated again with the walls' scattering added to the modes' widths. The values by axis within one grain include tunnelling.", "Tunnelling isn't calculated again for the mean values without four-phonon scattering and with one isotope of each element, but is held at 1.4 W/(m K).", "By the fitted force constants, the lowest optical mode at Γ is 131 cm⁻¹, with 81% of its kinetic energy on O (63% on O2 and 17% on O1) and 11% on Al; and the lowest mode of the waves that double the cell, at M, is 84 cm⁻¹, moving the atoms mostly along c, with 54% of its kinetic energy on O (39% on O2 and 15% on O1), 29% on Si and 11% on Al. A mode can be low because its atoms are heavy, so these shares needn't show which atom is held most loosely.", "A separate calculation of its harmonic spectrum, by frozen waves, found no imaginary mode at its own wavevectors."]}, "run_times": {"this_property": ["Drawing of randomly displaced supercells: 4 s on 4 vCPUs (AMD EPYC).", "r²SCAN single point, 30 runs: from 13 s (174 atoms, 2 k-points) to 54 s (290 atoms, 4 k-points) on 16 vCPUs (AMD EPYC), summing to 12 min.", "r²SCAN DFPT permittivity and Born charges with their ground state (58 atoms, 3×3×3 k-mesh, further k-points of its own for the field's response): 46 s on 16 vCPUs (AMD EPYC).", "phono3py and FourPhonon, phonon Boltzmann transport with three-phonon scattering and randomly sampled four-phonon processes, after a fit of force constants to given forces (58 atoms, 125 three-phonon q-points): 10 min on 16 vCPUs (Intel Xeon).", "Together these used 6.0 vCPU-hours."]}}